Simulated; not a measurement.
{"material": "amorphous LuPrO₃ on monolayer WS₂", "family": "amorphous insulators on monolayer channels", "design": {"channel": "WS2", "host": "Lu", "guest": "Pr", "share": 0.5, "nitrogen": 0}, "what": "one cell of amorphous LuPrO₃", "formula": "Lu19Pr19O57", "method": "Quenched from the melt with the learned potential PET-MAD, which also gave the vibrations, and relaxed with its cell in r²SCAN (our DFT code). The gap with vibrations is from one snapshot, so its difference from the gap at rest is noisy. A gap is at Γ. It passes over one filled level for every 20 anions, and up to as many empty ones that are spread over fewer than ten atoms. The optical permittivity is from r²SCAN in VASP.", "check_against_measurements": {"summary": "This method failed its check, against 20 barriers for holes by photoemission on MoS₂ and WS₂ of one or more layers. A change of insulator was 1.31 eV off (root mean square), where 0.5 was allowed and predicting no change gives 1.28. The values were 1.0 eV off, and the worst, one each of TiO₂ and ZnO, 2.5 eV. Three changes of channel on silica were 0.95 eV off, against 0.57. Six conduction edges by internal photoemission were from 0.4 eV too low to 1.4 eV too high. These figures are from before hydrogen was tethered to the anions in the melt. The channel's gap, which the barrier for electrons subtracts, is unchecked, as are the density, the permittivity and the bonds.", "properties": {}}, "known_limit": "Where our DFT code holds a lanthanide's 4f shell in the core, it uses pslibrary's PAW files with an added f projector. That projector was set by agreement with VASP, so a repeat in VASP isn't wholly independent.", "caveats": ["The learned potential treated Pr as La. DFT has Pr with its 4f shell in the core, so the edges leave out any 4f levels.", "By our own rule, a cell is partly crystallised if its cations' strongest Bragg peak is over half a perfect crystal's. Glassy ones have 0.15 to 0.4 of it, and some lie between.", "The hybrid's gaps of these glasses can miss those of real films by about 2 eV either way. Silica's is 9.9 eV against a measured 8.9 (Afanas'ev and Stesmans, 2000)."], "quench_ps": 13.8, "partly_crystallised": false, "density_g_cm3": 7.991, "optical_permittivity_zz": 4.036, "gap_ev": {"r2scan": 3.927, "hse06": 4.98, "dielectric_dependent_pbe0": 5.693, "dielectric_dependent_pbe0_with_vibrations": 5.571}, "cations": {"Lu": {"anions_around": 6.158, "median_bond_angstrom": 2.242}, "Pr": {"anions_around": 6.579, "median_bond_angstrom": 2.461}}, "largest_force_left_ev_angstrom": 0.023, "structure_from_learned_potential": {"lattice_angstrom": [[11.41, 0.0, 0.0], [0.0, 11.41, 0.0], [0.0, 0.0, 11.41]], "sites_fractional": [["O", 0.2857, 0.6551, 0.4889], ["Lu", 0.685, 0.6446, 0.9791], ["O", 0.8414, 0.3021, 0.6431], ["O", 0.797, 0.3308, 0.8891], ["Lu", 0.5659, 0.3496, 0.7999], ["O", 0.359, 0.8338, 0.2221], ["O", 0.1245, 0.3625, 0.3521], ["O", 0.0457, 0.7117, 0.4551], ["O", 0.7016, 0.9465, 0.6428], ["O", 0.8501, 0.5899, 0.9044], ["O", 0.5488, 0.3086, 0.9839], ["O", 0.4614, 0.0154, 0.5872], ["O", 0.0346, 0.1578, 0.2353], ["Pr", 0.6357, 0.9427, 0.4388], ["Lu", 0.0178, 0.4823, 0.2549], ["Lu", 0.2279, 0.5419, 0.0569], ["O", 0.2155, 0.3486, 0.0403], ["Pr", 0.0217, 0.3202, 0.5284], ["O", 0.4718, 0.5067, 0.3038], ["O", 0.5214, 0.7767, 0.4663], ["Pr", 0.3439, 0.8484, 0.5643], ["Lu", 0.6814, 0.3629, 0.5064], ["Lu", 0.8649, 0.6528, 0.4863], ["Pr", 0.3366, 0.882, 0.0272], ["O", 0.4479, 0.7669, 0.7326], ["Pr", 0.0093, 0.0287, 0.0879], ["O", 0.6935, 0.5525, 0.4448], ["O", 0.6437, 0.3196, 0.255], ["O", 0.6786, 0.1723, 0.4577], ["O", 0.6545, 0.5591, 0.1346], ["Pr", 0.3729, 0.188, 0.9915], ["Lu", 0.5044, 0.2231, 0.3406], ["O", 0.5059, 0.0401, 0.3162], ["Pr", 0.1237, 0.0093, 0.7877], ["O", 0.2534, 0.0605, 0.1319], ["O", 0.0046, 0.415, 0.8195], ["Pr", 0.5062, 0.6964, 0.2646], ["Pr", 0.5893, 0.6417, 0.6167], ["O", 0.5258, 0.0463, 0.0147], ["O", 0.8354, 0.8381, 0.4269], ["O", 0.4832, 0.326, 0.4986], ["O", 0.3967, 0.2786, 0.19], ["Pr", 0.0269, 0.9388, 0.497], ["Pr", 0.1284, 0.6321, 0.6247], ["O", 0.7164, 0.9634, 0.8953], ["O", 0.958, 0.5239, 0.5923], ["Pr", 0.849, 0.862, 0.7717], ["Lu", 0.6586, 0.9151, 0.0699], ["Pr", 0.3128, 0.4615, 0.4194], ["O", 0.8555, 0.3734, 0.3999], ["O", 0.0342, 0.1536, 0.9366], ["Pr", 0.7042, 0.1704, 0.9781], ["O", 0.4117, 0.5703, 0.0602], ["Lu", 0.9988, 0.734, 0.02], ["Pr", 0.5434, 0.9815, 0.7814], ["O", 0.21, 0.9089, 0.399], ["Lu", 0.8361, 0.4884, 0.7331], ["O", 0.8839, 0.6129, 0.2929], ["Lu", 0.8364, 0.7871, 0.2461], ["Lu", 0.4246, 0.648, 0.8831], ["O", 0.3911, 0.2798, 0.7842], ["O", 0.5366, 0.7797, 0.9909], ["Lu", 0.3271, 0.0087, 0.2966], ["O", 0.8822, 0.3837, 0.1639], ["Lu", 0.9206, 0.4377, 0.9882], ["Pr", 0.8385, 0.1924, 0.2994], ["Lu", 0.7472, 0.4767, 0.2728], ["Lu", 0.9463, 0.2326, 0.7967], ["Lu", 0.5072, 0.4239, 0.1355], ["O", 0.8018, 0.7762, 0.0548], ["O", 0.1928, 0.7395, 0.0489], ["O", 0.7791, 0.6749, 0.663], ["O", 0.5723, 0.5526, 0.8485], ["Lu", 0.7736, 0.1227, 0.6181], ["O", 0.2137, 0.0074, 0.6093], ["O", 0.2, 0.4327, 0.5994], ["Pr", 0.3343, 0.1748, 0.5939], ["O", 0.0061, 0.8326, 0.1838], ["O", 0.6562, 0.8358, 0.2454], ["O", 0.9125, 0.0569, 0.7284], ["O", 0.6376, 0.1732, 0.7676], ["Lu", 0.2014, 0.2466, 0.2225], ["O", 0.1131, 0.2179, 0.6992], ["O", 0.3013, 0.1779, 0.383], ["O", 0.0074, 0.8871, 0.9195], ["O", 0.6576, 0.4477, 0.6666], ["Pr", 0.171, 0.7439, 0.2883], ["O", 0.2047, 0.5491, 0.247], ["O", 0.039, 0.8324, 0.6722], ["Pr", 0.2068, 0.377, 0.8051], ["O", 0.9187, 0.1168, 0.4792], ["O", 0.0352, 0.5544, 0.0782], ["O", 0.2579, 0.5688, 0.8535], ["O", 0.7944, 0.052, 0.1329], ["O", 0.3196, 0.0133, 0.8697]]}, "structure_after_r2scan": {"lattice_angstrom": [[10.77, 0.072, -0.009], [0.072, 11.367, 0.149], [-0.009, 0.149, 11.738]], "sites_fractional": [["O", 0.3214, 0.6452, 0.4494], ["Lu", 0.6892, 0.6498, 0.9775], ["O", 0.8424, 0.3139, 0.6573], ["O", 0.7728, 0.3733, 0.8799], ["Lu", 0.5767, 0.362, 0.8203], ["O", 0.3645, 0.8253, 0.212], ["O", 0.118, 0.3544, 0.354], ["O", 0.0509, 0.6286, 0.4115], ["O", 0.7124, 0.9545, 0.6496], ["O", 0.8632, 0.6576, 0.8787], ["O", 0.5522, 0.2782, 0.9899], ["O", 0.4631, 0.0338, 0.6028], ["O", 0.0363, 0.1022, 0.2713], ["Pr", 0.6546, 0.947, 0.4515], ["Lu", 0.0101, 0.4963, 0.2757], ["Lu", 0.2056, 0.5016, 0.061], ["O", 0.1757, 0.313, 0.0586], ["Pr", 0.0192, 0.332, 0.5385], ["O", 0.5132, 0.5167, 0.2615], ["O", 0.5214, 0.8011, 0.4977], ["Pr", 0.3371, 0.8782, 0.5808], ["Lu", 0.6769, 0.3759, 0.52], ["Lu", 0.8537, 0.6423, 0.4844], ["Pr", 0.3242, 0.8813, 0.0206], ["O", 0.4435, 0.7985, 0.7516], ["Pr", 0.0031, 0.0292, 0.0874], ["O", 0.6629, 0.5646, 0.4533], ["O", 0.649, 0.301, 0.2406], ["O", 0.6794, 0.174, 0.4641], ["O", 0.7046, 0.5006, 0.0844], ["Pr", 0.3559, 0.1904, 0.9885], ["Lu", 0.5097, 0.2133, 0.3386], ["O", 0.5198, 0.031, 0.314], ["Pr", 0.1219, 0.0156, 0.7658], ["O", 0.2458, 0.0542, 0.1269], ["O", 0.0134, 0.4319, 0.8572], ["Pr", 0.5047, 0.7036, 0.3257], ["Pr", 0.565, 0.6472, 0.6392], ["O", 0.5071, 0.0263, 0.0166], ["O", 0.8652, 0.8416, 0.429], ["O", 0.4815, 0.3319, 0.4808], ["O", 0.3852, 0.294, 0.1984], ["Pr", 0.0403, 0.9756, 0.4673], ["Pr", 0.1532, 0.6359, 0.5925], ["O", 0.7123, 0.9382, 0.9056], ["O", 0.9669, 0.5336, 0.6124], ["Pr", 0.8486, 0.8569, 0.7724], ["Lu", 0.6408, 0.9002, 0.0888], ["Pr", 0.3205, 0.4478, 0.3936], ["O", 0.8459, 0.398, 0.4147], ["O", 0.9221, 0.205, 0.9913], ["Pr", 0.7132, 0.1458, 0.9742], ["O", 0.3794, 0.4756, 0.9733], ["Lu", 0.9989, 0.7275, 0.0057], ["Pr", 0.534, 0.9861, 0.7925], ["O", 0.2263, 0.8924, 0.4013], ["Lu", 0.8369, 0.5169, 0.7516], ["O", 0.8471, 0.6196, 0.2906], ["Lu", 0.8499, 0.7973, 0.2475], ["Lu", 0.3987, 0.6496, 0.8814], ["O", 0.3909, 0.2802, 0.7878], ["O", 0.5195, 0.7609, 0.0075], ["Lu", 0.3335, 0.9982, 0.2878], ["O", 0.8945, 0.3664, 0.1994], ["Lu", 0.8957, 0.4101, 0.0234], ["Pr", 0.8403, 0.2017, 0.3094], ["Lu", 0.7193, 0.4783, 0.272], ["Lu", 0.9406, 0.2588, 0.8129], ["Lu", 0.514, 0.4081, 0.1126], ["O", 0.8013, 0.772, 0.0716], ["O", 0.2215, 0.6917, 0.9894], ["O", 0.7724, 0.6879, 0.6532], ["O", 0.5795, 0.5771, 0.8434], ["Lu", 0.7741, 0.1332, 0.635], ["O", 0.2011, 0.048, 0.5853], ["O", 0.2224, 0.4108, 0.5781], ["Pr", 0.3399, 0.2018, 0.5953], ["O", 0.0332, 0.826, 0.1682], ["O", 0.6572, 0.8293, 0.2667], ["O", 0.9118, 0.0724, 0.7605], ["O", 0.646, 0.1777, 0.7777], ["Lu", 0.187, 0.2323, 0.2336], ["O", 0.117, 0.2337, 0.729], ["O", 0.3073, 0.1652, 0.3768], ["O", 0.0309, 0.8966, 0.9219], ["O", 0.6458, 0.4556, 0.6721], ["Pr", 0.1841, 0.7331, 0.2854], ["O", 0.217, 0.5385, 0.2314], ["O", 0.0922, 0.8367, 0.642], ["Pr", 0.2217, 0.4068, 0.7868], ["O", 0.928, 0.142, 0.4985], ["O", 0.0122, 0.5518, 0.089], ["O", 0.3024, 0.5894, 0.7353], ["O", 0.7929, 0.0278, 0.1458], ["O", 0.3079, 0.0248, 0.8669]]}, "run_times": ["r²SCAN and HSE06 on the channel in our DFT code, 2 runs (3 to 12 atoms): 22 to 28 s each on 16 vCPUs (AMD EPYC, Intel Xeon).", "melt, quench and vibrations of the glass with PET-MAD, 6 runs (95 atoms): 1,451 to 1,990 s each on 4 vCPUs (AMD EPYC).", "r²SCAN relaxation of the glass in our DFT code, 6 runs (95 atoms): 149 to 1,392 s each on 16 vCPUs (AMD EPYC, Intel Xeon).", "levels of the glass in our DFT code, once with HSE06 and twice with dielectric-dependent PBE0, 6 runs (95 atoms): 384 to 648 s each on 16 vCPUs (AMD EPYC).", "melt and quench of the film with PET-MAD, 16 runs (117 atoms): 1,520 to 2,003 s each on 4 vCPUs (AMD EPYC).", "relaxation of the sheet on the film with PET-MAD and D3, 16 runs (153 atoms): 268 to 1,030 s each on 4 vCPUs (AMD EPYC, Intel Xeon).", "r²SCAN+rVV10 relaxation of the stack in our DFT code, 15 runs (153 atoms): 112 to 202 s each on 16 vCPUs (AMD EPYC).", "r²SCAN+rVV10 relaxation of the stack in our DFT code, with no result as it stopped with an error, 2 runs: 18 s each on 16 vCPUs (AMD EPYC)."]}